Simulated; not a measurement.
{"formula": "Sr2FeH6", "space_group": "Fm-3m", "property": "large polarons", "method": {"name": "r²SCAN, by Fröhlich's model and Feynman's solution of it, from the band masses, the Born charges and the vibrations at Γ", "program": "dft", "known_error": "In our tests on six simple semiconductors and halides, the electrons' coupling lay within 20% of the value that follows from measurements in five (listed by Devreese, arXiv:cond-mat/0004497) and was half of it in CuCl (whose measured phonon we took from memory), and holes, edges of d or f bands and compounds of Pb, Bi or Po weren't tested."}, "notes": ["Masses are in electron masses, at the polar phonons' energy from each band edge, and α is the Fröhlich coupling. The model leaves out short-range forces, which can trap a carrier whatever its α.", "The remaining notes are on the crystal's structure and ground state.", "The gap in r²SCAN is typically 20 to 30% too narrow, by our tests."], "values": {"electron_frohlich_coupling": 2.98, "electron_polaron_binding_meV": 141, "electron_polaron_mass_m_e": 2.4, "hole_frohlich_coupling": null, "hole_polaron_binding_meV": null, "hole_polaron_mass_m_e": null, "mean_longitudinal_polar_phonon_meV": 45}, "structure": {"cell": {"a": 7.403}, "sites": [["Sr", "8c", 0.25, 0.25, 0.25], ["Fe", "4a", 0, 0, 0], ["H", "24e", 0.218, 0, 0]], "relaxed_in": "r²SCAN", "starting_structure": "a calculated one from the Materials Project"}, "ground_state": {"method": "r²SCAN", "program": "dft", "energy_above_hull_meV_per_atom": 0, "magnetic_order": "none"}, "notes_on_the_results": {"notes": ["ε∞ is 4.00 and ε₀ is 9.65, and 1/ε∞ − 1/ε₀, as a mean over directions, is 0.146. The longitudinal polar modes that screen most lie between 34 and 194 meV. One mean stands for them only roughly.", "Electrons, at X: the conductivity mass is 1.2, and α uses ⟨√m⟩² = 1.3. Summed over the polar modes, α is 2.98, and with a mean phonon of 45 meV the length √(ħ/2mω) is 8.1 Å. The polaron is bound by 141 meV, and its mass is 2.4.", "Holes, at Γ: the conductivity mass is 17, and α uses ⟨√m⟩² = 14, over 3 bands. Summed over the polar modes, α is 9.94, and with a mean phonon of 45 meV the length √(ħ/2mω) is 2.4 Å. The polaron is bound by 608 meV, and its mass is 1900. The bands' mixing, which is left out, would make the polaron heavier. By direction and band, the masses run from about 3.9 to 27 or more, so one mass stands for them only roughly. The polaron's binding and mass are unsure, since so strongly coupled a carrier may well trap itself and hop, which a large polaron's model doesn't describe. None of these numbers for the holes counts as a value, since in r²SCAN another valley at W, or a flat stretch of the band, lies within 0.05 eV of their edge, and the model leaves that out."]}, "run_times": {"this_property": ["r²SCAN DFPT Γ-point phonons, permittivity and Born charges with their ground state (9 atoms, 5×5×5 k-mesh, further k-points of its own for the field's response): 16 s on 4 vCPUs (AMD EPYC).", "r²SCAN single point with band energies, 5 runs (9 atoms, 5×5×5 k-mesh): from 4 s (bands at 56 k-points) to 6 s (bands at 49 k-points) on 4 vCPUs (AMD EPYC), summing to 22 s.", "Together these used 2.5 vCPU-minutes."]}}